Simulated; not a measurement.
{"formula": "MoS2", "space_group": "R3m", "property": "a dopant's or impurity's charge states, levels and formation energy", "of": {"defect": "interstitial Zn"}, "series": ["Guests between the atoms in MoS2 (R3m)", "Zn between the atoms in different crystals"], "results": {"r²SCAN+rVV10": {"method": {"name": "r²SCAN+rVV10 supercell at one k-point, searched from several starting structures in PBEsol, corrected for its size, and set against HSE06's band edges, with the energies of the states that are stable or nearly so from a larger supercell of 96 atoms at four k-points", "program": "VASP 6.6.1 for the supercells and the alignment of the band edges, and our DFT code for the host's permittivities, gap in HSE06 and competing phases, with our own scripts for the search, the relaxations and the size correction", "known_error": "As it's run here, against 10 measured levels of interstitials (all in Si or Ge), this method was 0.08 eV off on average, or 7% of the gap (18% at worst), where guessing mid-gap is 27% off. Any that it didn't find in the gap (2) count as at its edge. That passed our mark. The tests of the method as it's run here weren't blind: the calculation, and our rules for which values count, were refined after results on those cases had been seen, though nothing was fitted to them. Formation energies were checked only for 8 interstitial 3d metals in Si, and were 0.43 eV (16%) from measured ones on average, and mostly too low.", "formation_energies": "They are VASP's, all lowered by 0.05 eV, which is our DFT code's difference from it on single points at a charge of +1, each with its own elements. That is because VASP's PAW files here are lighter."}, "values": {"host_band_gap_in_HSE06_eV": 1.43, "stable_charges": [2, 1, 0], "further_charges_may_be_stable": true, "transition_levels": [{"charges": "+2/+1", "above_valence_band_eV": 0.63, "below_conduction_band_eV": 0.8}, {"charges": "+1/0", "above_valence_band_eV": 0.99, "below_conduction_band_eV": 0.43}], "formation_energy_with_fermi_level_at_valence_band_top_eV": {"+2": 0.65, "+1": 1.28, "0": 2.27}, "formation_energy_with_fermi_level_in_mid_gap_eV": 1.99, "growth_for_these_energies": {"favours_the_defect": "most", "chemical_potentials_from_elements_at_0_K_eV": {"Zn": -0.46}, "in_equilibrium_with": ["elemental Mo", "solid ZnS from the Materials Project"]}, "unpaired_electrons": {"+2": 0, "+1": 1, "0": 0}}, "bader_charges": {"method": "Bader's partition of r²SCAN+rVV10's density in our DFT code, on VASP's structures and spins, in units of e. They are usually much smaller than formal charges.", "by_the_cell's_charge": {"+2": {"guest": 1.08, "nearest_neighbours": [{"element": "S", "count": 6, "mean_charge": -0.75, "in_the_perfect_crystal": -0.66}]}, "+1": {"guest": 0.97, "nearest_neighbours": [{"element": "S", "count": 6, "mean_charge": -0.75, "in_the_perfect_crystal": -0.66}]}, "0": {"guest": 0.86, "nearest_neighbours": [{"element": "S", "count": 6, "mean_charge": -0.76, "in_the_perfect_crystal": -0.66}]}}}, "second_code": {"method": "Our DFT code repeated the stable states in r²SCAN+rVV10 as single points on VASP's structures and spins, with its own PAW files and its own energies of the elements. It then searched each for a lower electronic state, with the spin free and the atoms held. The structures, the band edges, any change in a larger supercell and any hydrogen-like estimate are taken from the first calculation, so those aren't checked.", "levels_above_valence_band": {"(+2/+1)": {"VASP_eV": 0.63, "dft_eV": 0.65, "difference_as_percent_of_the_gap": 1.4}, "(+1/0)": {"VASP_eV": 0.99, "dft_eV": 1.0, "difference_as_percent_of_the_gap": 0.8}}, "formation_energy_from_the_elements_in_mid_gap": {"VASP_eV": 1.58, "dft_eV": 1.53, "difference_as_percent": -3.5}, "search_by_charge": {"+2": "It found no state more than 0.05 eV lower.", "+1": "It found no state more than 0.05 eV lower.", "0": "It found no state more than 0.05 eV lower."}}}, "HSE06": {"method": {"name": "HSE06 supercell at one k-point, with the atoms relaxed from where r²SCAN+rVV10 left them after a search in PBEsol, and corrected for its size, with r²SCAN+rVV10's changes of energy in a larger supercell of 96 atoms at four k-points", "program": "Our DFT code, after the semilocal runs in VASP 6.6.1, with our own scripts for the search, the relaxations and the size correction", "known_error": "As it's run here, against 9 measured levels of interstitials (all in Si or Ge), this method was 0.13 eV off on average, or 12% of the gap (28% at worst), where guessing mid-gap is 26% off. Any that it didn't find in the gap (2) count as at its edge. That missed our pass mark, since it lacked over a fifth of the levels. It gave no value for 1 more. The tests of the method as it's run here weren't blind: the calculation, and our rules for which values count, were refined after results on those cases had been seen, though nothing was fitted to them."}, "values": {"host_band_gap_eV": 1.3, "stable_charges": [2, 1, 0], "further_charges_may_be_stable": true, "transition_levels": [{"charges": "+2/+1", "above_valence_band_eV": 0.55, "below_conduction_band_eV": 0.74, "doubt": "One of its states may have a widely spread carrier, so it is less sure"}, {"charges": "+1/0", "above_valence_band_eV": 0.93, "below_conduction_band_eV": 0.37, "doubt": "One of its states may have a widely spread carrier, so it is less sure"}]}, "second_code": {"method": "For a random sample, VASP repeated this study in HSE06 with its own PAW files, from the same structures of r²SCAN's, which it relaxed. It shares the host's gap, the step from the supercell's k-point to the valence-band top, the permittivity and r²SCAN's changes in a larger supercell. It tried only the spins that r²SCAN had, and made no search for a lower state.", "levels_above_valence_band": {"(+2/+1)": {"dft_eV": 0.55, "VASP_eV": 0.55, "difference_as_percent_of_the_gap": -0.5}, "(+1/0)": {"dft_eV": 0.93, "VASP_eV": 0.93, "difference_as_percent_of_the_gap": 0.3}}, "formation_energy_from_the_elements_in_mid_gap": {"dft_eV": 1.61, "VASP_eV": 1.62, "difference_as_percent": 0.7}}}, "DD-RSH-CAM": {"method": {"name": "DD-RSH-CAM supercell at one k-point, with the atoms relaxed from where r²SCAN+rVV10 left them after a search in PBEsol, and corrected for its size, with r²SCAN+rVV10's changes of energy in a larger supercell of 96 atoms at four k-points", "program": "Our DFT code, after the semilocal runs in VASP 6.6.1, with our own scripts for the search, the relaxations and the size correction", "known_error": "As it's run here, against 9 measured levels of interstitials (all in Si or Ge), this method was 0.23 eV off on average, or 20% of the gap (54% at worst), and mostly too high, where guessing mid-gap is 26% off. Any that it didn't find in the gap (2) count as at its edge. That missed our pass mark, since it lacked over a fifth of the levels. It gave no value for 1 more. The tests of the method as it's run here weren't blind: the calculation, and our rules for which values count, were refined after results on those cases had been seen, though nothing was fitted to them."}, "values": {"host_band_gap_eV": 1.32, "stable_charges": [2, 1, 0], "further_charges_may_be_stable": true, "transition_levels": [{"charges": "+2/+1", "above_valence_band_eV": 0.54, "below_conduction_band_eV": 0.79, "doubt": "One of its states may have a widely spread carrier, so it is less sure"}, {"charges": "+1/0", "above_valence_band_eV": 0.92, "below_conduction_band_eV": 0.4, "doubt": "One of its states may have a widely spread carrier, so it is less sure"}]}, "second_code": {"method": "For a random sample, VASP repeated this study in DD-RSH-CAM with its own PAW files, from the same structures of r²SCAN's, which it relaxed. It shares the host's gap, the step from the supercell's k-point to the valence-band top, the permittivity and r²SCAN's changes in a larger supercell. It tried only the spins that r²SCAN had, and made no search for a lower state.", "levels_above_valence_band": {"(+2/+1)": {"dft_eV": 0.54, "VASP_eV": 0.53, "difference_as_percent_of_the_gap": -0.2}, "(+1/0)": {"dft_eV": 0.92, "VASP_eV": 0.93, "difference_as_percent_of_the_gap": 0.9}}}}}, "agreement": "The functionals r²SCAN+rVV10, HSE06 and DD-RSH-CAM agree that this defect can turn positive (a donor level), and that it is stable at a charge of +2, +1 and 0. A level counts here however deep it is, and needn't dope the crystal. Further charges may be stable in each. Of the levels that can be compared, (+2/+1) differs most: r²SCAN+rVV10, HSE06 and DD-RSH-CAM put it 44%, 42% and 41% of the way up their gaps, and differ by 3% of the gap. These results aren't independent: the hybrids start from r²SCAN+rVV10's structures and spins, or from each other's, and try no other charge, and r²SCAN+rVV10 takes HSE06's band edges.", "formation_energy_from_the_elements_in_mid_gap": {"about": "The guest comes from its element at 0 K, and any atom that it replaces returns to its own, so no compound limits their chemical potentials. The Fermi level is in the middle of HSE06's gap, and each method has its own lowest charge there. The elements have r²SCAN's structures and magnetic orders in each method, but for weak moments and moves worth under 0.05 eV, and any change that r²SCAN found in a larger supercell is added in each. Unless it's noted otherwise, the r²SCAN and rev-vdW-DF2 values are VASP's, shifted by our DFT code's difference from it on single points in r²SCAN. The HSE06 value comes from the same code and supercells as its levels, with no dispersion forces. The rev-vdW-DF2 value comes from single points in VASP on r²SCAN's structures and spins, at each charge within 0.5 eV of the lowest in r²SCAN. HSE06's and rev-vdW-DF2's formation energies haven't been checked against measurements.", "r²SCAN+rVV10": {"program": "VASP, shifted towards our DFT code", "charge": 1, "energy_eV": 1.53}, "HSE06": {"program": "our DFT code", "charge": 1, "energy_eV": 1.61, "by_charge_with_fermi_level_at_valence_band_top_eV": {"+2": 0.41, "+1": 0.96, "0": 1.89}}, "rev-vdW-DF2": {"program": "VASP, shifted towards our DFT code", "charge": 1, "energy_eV": 1.78}, "agreement": {"on_the_sign": "they agree", "spread_eV": 0.25, "spread_as_percent_of_the_mean_size": 15}}, "explaining_quantities": {"about": "These are for the first supercell, and the charges that came out stable, except those whose energy is only an estimate. Each functional relaxes from the last one's structure, and stops once it's predicted to gain under 8 meV more (16 in r²SCAN, after its first step), so distances may be a few hundredths of an Å off its own minimum, or still the last one's. One k-point can split bonds that should be equal, by as much as 6% for a soft centre in a narrow gap, and so a splitting of that size doesn't show a real distortion. A guest's move off its site may be false too. Orbitals are Kohn–Sham ones at the supercell's one k-point, which misses the band edges, and count from that functional's own valence-band top with no correction for the cell's charge, so they aren't transition levels. The nearest atoms needn't all be bonded.", "host_band_edges_on_r²SCAN+rVV10's_structure_with_the_mean_potentials_aligned": {"r²SCAN+rVV10": {"valence_band_top_eV": 0.0, "conduction_band_bottom_eV": 1.03}, "HSE06": {"valence_band_top_eV": -0.29, "conduction_band_bottom_eV": 1.14}}, "host_static_permittivity_in_r²SCAN_principal_values": [5.9, 14.9, 14.9], "r²SCAN+rVV10": {"moments_and_shares": "within VASP's atomic spheres", "by_charge": {"+2": {"no_atom_moved_in_this_functional": true, "nearest_atoms_Å": {"S": [2.39, 2.39, 2.39, 2.47, 2.47, 2.47]}, "largest_move_of_a_host_atom_Å": 0.07, "the_cell's_moment_μB": 0, "highest_filled_orbital": {"eV": -0.58, "percent_on_the_guest": 0}, "lowest_empty_orbital": {"eV": 0.65, "percent_on_the_guest": 12}}, "+1": {"no_atom_moved_in_this_functional": true, "nearest_atoms_Å": {"S": [2.39, 2.39, 2.39, 2.47, 2.47, 2.47]}, "largest_move_of_a_host_atom_Å": 0.06, "the_cell's_moment_μB": 1, "moment_on_the_guest_μB": 0.11, "highest_filled_orbital": {"eV": 0.54, "percent_on_the_guest": 12}, "lowest_empty_orbital": {"eV": 0.74, "percent_on_the_guest": 11}}, "0": {"no_atom_moved_in_this_functional": true, "nearest_atoms_Å": {"S": [2.41, 2.41, 2.42, 2.44, 2.45, 2.46]}, "largest_move_of_a_host_atom_Å": 0.09, "the_cell's_moment_μB": 0, "highest_filled_orbital": {"eV": 0.62, "percent_on_the_guest": 12}, "lowest_empty_orbital": {"eV": 1.08, "percent_on_the_guest": 0}}}}, "HSE06": {"moments_and_shares": "Hirshfeld's and Voronoi's, in our DFT code", "by_charge": {"+2": {"no_atom_moved_in_this_functional": true, "nearest_atoms_Å": {"S": [2.4, 2.4, 2.41, 2.48, 2.48, 2.48], "Mo": [3.0]}, "largest_move_of_a_host_atom_Å": 0.07, "the_cell's_moment_μB": 0, "highest_filled_orbital": {"eV": -0.64, "percent_on_the_guest": 0}, "lowest_empty_orbital": {"eV": 1.12, "percent_on_the_guest": 12}}, "+1": {"no_atom_moved_in_this_functional": true, "nearest_atoms_Å": {"S": [2.4, 2.41, 2.41, 2.48, 2.48, 2.48]}, "largest_move_of_a_host_atom_Å": 0.06, "the_cell's_moment_μB": 1, "moment_on_the_guest_μB": 0.12, "highest_filled_orbital": {"eV": 0.7, "percent_on_the_guest": 12}, "lowest_empty_orbital": {"eV": 1.22, "percent_on_the_guest": 11}}, "0": {"no_atom_moved_in_this_functional": true, "nearest_atoms_Å": {"S": [2.42, 2.43, 2.43, 2.46, 2.46, 2.47]}, "largest_move_of_a_host_atom_Å": 0.09, "the_cell's_moment_μB": 0, "highest_filled_orbital": {"eV": 0.8, "percent_on_the_guest": 12}, "lowest_empty_orbital": {"eV": 1.47, "percent_on_the_guest": 0}}}}, "DD-RSH-CAM": {"moments_and_shares": "Hirshfeld's and Voronoi's, in our DFT code", "by_charge": {"+2": {"nearest_atoms_Å": {"S": [2.41, 2.41, 2.42, 2.48, 2.49, 2.49]}, "largest_move_of_a_host_atom_Å": 0.06, "the_cell's_moment_μB": 0, "highest_filled_orbital": {"eV": -0.62, "percent_on_the_guest": 0}, "lowest_empty_orbital": {"eV": 1.13, "percent_on_the_guest": 12}}, "+1": {"nearest_atoms_Å": {"S": [2.42, 2.42, 2.42, 2.48, 2.48, 2.49]}, "largest_move_of_a_host_atom_Å": 0.06, "the_cell's_moment_μB": 1, "moment_on_the_guest_μB": 0.11, "highest_filled_orbital": {"eV": 0.66, "percent_on_the_guest": 12}, "lowest_empty_orbital": {"eV": 1.23, "percent_on_the_guest": 12}}, "0": {"no_atom_moved_in_this_functional": true, "nearest_atoms_Å": {"S": [2.42, 2.43, 2.43, 2.46, 2.46, 2.47]}, "largest_move_of_a_host_atom_Å": 0.09, "the_cell's_moment_μB": 0, "highest_filled_orbital": {"eV": 0.75, "percent_on_the_guest": 12}, "lowest_empty_orbital": {"eV": 1.5, "percent_on_the_guest": 0}}}}}, "structure": {"host": {"relaxed_in": "r²SCAN+rVV10", "relaxed_by": "our DFT code", "cell": {"a": 3.175, "c": 18.585}, "sites": [["Mo", "3a", 0, 0, 0], ["S", "3a", 0, 0, 0.2497], ["S", "3a", 0, 0, 0.417]], "starting_structure": "a measured one from the Crystallography Open Database"}, "defect_in_r²SCAN+rVV10": {"supercell_vectors_Å": [[6.351, -3.667, -6.195], [0.0, 7.333, -6.195], [6.351, 3.667, 6.195]], "the_16_nearest_atoms_from_the_guest_by_charge_Å": {"+2": [["S", -1.64, -0.94, 1.46], ["S", 1.65, -0.94, 1.46], ["S", 0.0, 1.9, 1.46], ["S", -1.56, 0.91, -1.68], ["S", 1.57, 0.91, -1.68], ["S", 0.0, -1.8, -1.69], ["Mo", 0.0, 0.01, 3.0], ["Mo", -1.59, -0.91, -3.25], ["Mo", 0.0, 1.85, -3.24], ["Mo", 1.59, -0.91, -3.25], ["S", 0.0, -3.65, 1.43], ["S", -3.17, 1.84, 1.42], ["S", 3.18, 1.84, 1.42], ["S", -3.16, -1.82, -1.65], ["S", 3.16, -1.82, -1.65], ["S", 0.0, 3.66, -1.64]], "+1": [["S", -1.63, -0.94, 1.48], ["S", 0.0, 1.88, 1.48], ["S", 1.63, -0.94, 1.48], ["S", 0.0, -1.81, -1.67], ["S", -1.57, 0.91, -1.67], ["S", 1.58, 0.91, -1.67], ["Mo", 0.0, 0.01, 3.04], ["Mo", -1.58, -0.91, -3.23], ["Mo", 1.59, -0.91, -3.23], ["Mo", 0.0, 1.84, -3.23], ["S", 0.0, -3.65, 1.44], ["S", -3.17, 1.84, 1.44], ["S", 3.17, 1.84, 1.44], ["S", -3.15, -1.82, -1.64], ["S", 3.16, -1.82, -1.64], ["S", 0.0, 3.65, -1.63]], "0": [["S", 0.0, 1.85, 1.54], ["S", -1.6, -0.92, 1.56], ["S", 1.61, -0.92, 1.56], ["S", 0.0, -1.82, -1.63], ["S", -1.58, 0.92, -1.63], ["S", 1.59, 0.92, -1.63], ["Mo", 0.01, 0.01, 3.14], ["Mo", -1.57, -0.91, -3.19], ["Mo", 1.58, -0.91, -3.19], ["Mo", 0.0, 1.84, -3.18], ["S", 0.0, -3.64, 1.48], ["S", -3.16, 1.83, 1.5], ["S", 3.16, 1.83, 1.49], ["S", -3.14, -1.81, -1.59], ["S", 3.15, -1.81, -1.59], ["S", 0.0, 3.64, -1.58]]}}}, "notes": {"on all the methods": ["Charges from +2 to 0 were calculated, in a supercell of 48 atoms whose images lie 9.6 Å apart. There, at one mean-value k-point, away from Γ, VASP relaxed 50 defect structures with PBEsol, and then, with r²SCAN+rVV10, the best at each charge that the defect held. A relaxation stops, often at its first step in the second functional, once it is predicted to gain under 4 meV more in the first or 8 meV in the second (16 after its first step), and that gain is counted. One that runs out of steps may have up to 50 meV left. The size correction (after Kumagai and Oba) uses a static permittivity of 5.9 to 14.9 by axis. That correction takes the crystal as uniform, and served for the search's comparisons of sites, structures and spins in PBEsol and r²SCAN+rVV10, and for relaxation energies. For the formation energies and levels it was then replaced, in each functional and supercell, by a like correction for a Gaussian charge in a stack of dielectric slabs, one for each layer, with 0.7 Å of vacuum between them and the same overall permittivities. That includes a dipole across the nearest gap between layers, whose size was matched to the far atoms' potentials. None of the tests against measurements used the slabs. Of the structures in PBEsol, 36 began from random places, at charges of +2, +1 and 0. Where PBEsol left other forms near the best there, the lowest few were relaxed in r²SCAN+rVV10 too. That stage found no clearly lower state that is counted.", "Each layer's mean position in its plane was held, since in a supercell one defect can make whole layers slide, as it couldn't in a large crystal. No run was made at a negative charge, since the search stops where PBEsol shows no level of the defect's own for more electrons, so such a state isn't ruled out.", "Only its likeliest places and some random ones were calculated, so a lower one may have been missed.", "A guest that takes a host atom's site, and leaves that atom between the others, can count as this defect too, but the search often misses such forms. The values aren't compared with those of the two as separate defects, which may cost less.", "Only the nearest neighbours are listed, so longer bonds may be left out.", "Every value leaves out spin–orbit coupling, which in r²SCAN+rVV10 narrows the host's gap by 0.03 eV (3%).", "The host was relaxed with its symmetry kept. On a coarser k-mesh that both codes took, VASP's gap with the supercell's PAW files differs from our DFT code's in HSE06 by +0.014 eV (+1.0%), and in DD-RSH-CAM by +0.005 eV (+0.4%).", "DD-RSH-CAM's share of exact exchange comes from the electronic permittivity in r²SCAN, and wasn't made self-consistent. Fitted to the screening in the random-phase approximation on r²SCAN's bands, its inverse range is 1.39 Å⁻¹.", "The search can still miss a lower structure. In 91 settled defects of a random sample, twelve further random starting structures at each charge that they held lowered the least energy at some Fermi level by over 0.1 eV in 11, in r²SCAN's first supercell. The median of those falls was 0.4 eV (17% of the gap), and the largest 1.9 eV. Counting unstable charges too, 27 of 424 states fell by over 0.1 eV. This record's values include no such further random structures.", "To scale any error here, 0.1 eV is 7% of this crystal's gap in HSE06. The tests and other runs of ours that the methods' notes cite mostly used earlier builds of the programs."], "on r²SCAN+rVV10": ["Aligned by the mean electrostatic potential, HSE06's valence-band top lies 0.29 eV below r²SCAN+rVV10's, and its conduction-band bottom 0.11 eV above r²SCAN+rVV10's, whose gap is 1.03 eV with the supercell's settings. Unless it is said below, a deep level stays put while those edges move, so its depth changes by that edge's shift.", "With r²SCAN+rVV10, VASP also relaxed the states that are stable or nearly so in a larger supercell, of 96 atoms whose images lie 12.7 Å apart, and corrected them likewise. That changed their energies by +0.01 eV at +2, −0.01 eV at +1 and +0.04 eV at 0. In that cell they and the perfect crystal were last relaxed with four k-points in place of one, which by itself changed their energies by up to 0.01 eV, except that a state with a trapped or a widely spread carrier kept one, and takes that change from a state without it. The results include those changes, while the structures and the relaxation that follows a capture are the first cell's. Any other charge takes the change of the nearest one that was repeated. Counting from the valence-band top, the first cell alone gave (+2/+1) at 0.65 eV; (+1/0) at 0.95 eV.", "At a charge of +1 and 0 the electron has a wide orbital made of the band's own states, so that electron's energy is counted from the conduction-band bottom, and moves with it from r²SCAN to HSE06.", "At a charge of +2, it has 6 S at 2.39 to 2.47 Å. At a charge of +1, with one unpaired electron and 70% of the atoms' spin on four Mo and one Zn, it has 6 S at 2.39 to 2.47 Å. At a charge of 0, it has 6 S at 2.41 to 2.46 Å.", "From its element at 0 K, whatever else that would form, it costs 0.46 eV less.", "The following capture's numbers are only for information, and aren't settled, since a carrier has a wide orbital, which so small a cell confines. At a charge of +2 the defect can capture an electron from the conduction-band bottom, which frees 0.80 eV. The atoms then move, by 0.8 amu^½ Å in mass-weighted distance, and give 0.04 eV to phonons, so the emission peaks at 0.76 eV. They relax too little within the cell for the phonons' energy to be told from noise, but by a classical estimate the band is 0.10 eV wide at half its height at 300 K. As it came, that energy is 28 meV, for a Huang–Rhys factor of 1.3, which is only for information. The two states' parabolas cross 3.9 eV up, which is the classical barrier to capture without light. Any error in HSE06's gap passes into these energies.", "The chemical potentials rest on energies at 0 K in r²SCAN+rVV10, by our DFT code, of the elements, the host and any competing phases, each relaxed within its symmetry and searched for lower magnetic states in small cells. Those phases were picked from lists of known and predicted crystals by earlier calculations and learned potentials' estimates, so one may have been missed. Unmeasured cells that seem to be only the host with a little of the guest weren't counted."], "on HSE06": ["Our DFT code then relaxed the perfect cell and three of the defect's structures in HSE06, on the same lattice but without dispersion forces. The perfect cell's atoms moved by up to 0.02 Å, which gained 0.12 eV, and the defect's structures were given the same moves beforehand. The valence-band top and the gap of 1.30 eV are HSE06's by our DFT code for the crystal's own cell, whose atoms were relaxed likewise, but on a k-mesh and with its symmetry kept. That narrowed the gap by 0.13 eV.", "A carrier that is widely spread in r²SCAN isn't shown to be localised in the hybrid. Such an electron's level is less sure.", "At each structure's end our DFT code searched for a lower electronic state, with the net spin free. The atoms were held in that search, so it can miss a state that is lower only once they have moved. For the states that count it found none more than 0.03 eV lower.", "With r²SCAN+rVV10, VASP also relaxed the states that are stable or nearly so in a larger supercell, of 96 atoms whose images lie 12.7 Å apart, and corrected them likewise. That changed their energies by +0.01 eV at +2, −0.01 eV at +1 and +0.04 eV at 0. In that cell they and the perfect crystal were last relaxed with four k-points in place of one, which by itself changed their energies by up to 0.01 eV, except that a state with a trapped or a widely spread carrier kept one, and takes that change from a state without it. HSE06 wasn't run in that cell, and its energies at those charges are given the same changes. Any other charge takes the change of the nearest one that was repeated.", "As the Fermi level rises through the gap, the defect's charge goes from +2 to +1, then 0. (+2/+1) lies 0.55 eV above the valence-band top and 0.74 eV below the conduction-band bottom. (+1/0) lies 0.93 eV above the valence-band top and 0.37 eV below the conduction-band bottom. No negative state was found to be stable in the gap.", "Counting from the valence-band top, the study from r²SCAN+rVV10's energies, in HSE06's gap of 1.43 eV on r²SCAN's structure, has (+2/+1) at 0.63 eV; (+1/0) at 0.99 eV.", "At a charge of +2, it has 6 S at 2.40 to 2.48 Å. At a charge of +1, with one unpaired electron and 60% of the atoms' spin on four Mo and one Zn, it has 6 S at 2.40 to 2.48 Å. At a charge of 0, it has 6 S at 2.42 to 2.47 Å.", "The defect's own relaxation in HSE06 gained 0.00 eV at +2, 0.00 eV at +1 and 0.00 eV at 0.", "The following capture's numbers are only for information, and aren't settled, since a carrier has a wide orbital, which so small a cell confines. At a charge of +2 the defect can capture an electron from the conduction-band bottom, which frees 0.74 eV. The atoms then move, by 0.8 amu^½ Å in mass-weighted distance, and give 0.03 eV to phonons, so the emission peaks at 0.71 eV. They relax too little within the cell for the phonons' energy to be told from noise, but by a classical estimate the band is 0.10 eV wide at half its height at 300 K. As it came, that energy is 29 meV, for a Huang–Rhys factor of 1.1, which is only for information. The two states' parabolas cross 3.9 eV up, which is the classical barrier to capture without light. Any error in HSE06's gap passes into these energies."], "on DD-RSH-CAM": ["Our DFT code then relaxed the perfect cell and three of the defect's structures in DD-RSH-CAM, on the same lattice but without dispersion forces. The perfect cell's atoms moved by up to 0.02 Å, which gained 0.13 eV, and the defect's structures were given the same moves beforehand. The valence-band top and the gap of 1.32 eV are DD-RSH-CAM's by our DFT code for the crystal's own cell, whose atoms were relaxed likewise, but on a k-mesh and with its symmetry kept. That narrowed the gap by 0.13 eV. DD-RSH-CAM's share of exact exchange falls from 100% at short range to 8% at long range, which is the inverse of the crystal's electronic permittivity, and is half way between at 0.3 Å. Where a band edge is made of d levels whose shell isn't full, DD-RSH-CAM's gap can be far too wide: by 1 to 3 eV in the monoxides from MnO to NiO (Liu et al., 2020, J. Phys.: Condens. Matter 32, 015502). In our tests it is 0.7 eV too wide in TiO₂, whose shell is empty, and in LiCoO₂, whose cobalt has no moment, it is 6.5 eV where HSE06 gives 4.2.", "A carrier is widely spread in the hybrid. Such an electron's level is less sure.", "At each structure's end our DFT code searched for a lower electronic state, with the net spin free. The atoms were held in that search, so it can miss a state that is lower only once they have moved. For the states that count it found none more than 0.03 eV lower.", "With r²SCAN+rVV10, VASP also relaxed the states that are stable or nearly so in a larger supercell, of 96 atoms whose images lie 12.7 Å apart, and corrected them likewise. That changed their energies by +0.01 eV at +2, −0.01 eV at +1 and +0.04 eV at 0. In that cell they and the perfect crystal were last relaxed with four k-points in place of one, which by itself changed their energies by up to 0.01 eV, except that a state with a trapped or a widely spread carrier kept one, and takes that change from a state without it. DD-RSH-CAM wasn't run in that cell, and its energies at those charges are given the same changes. Any other charge takes the change of the nearest one that was repeated.", "As the Fermi level rises through the gap, the defect's charge goes from +2 to +1, then 0. (+2/+1) lies 0.54 eV above the valence-band top and 0.79 eV below the conduction-band bottom. (+1/0) lies 0.92 eV above the valence-band top and 0.40 eV below the conduction-band bottom. No negative state was found to be stable in the gap.", "Counting from the valence-band top, the study from r²SCAN+rVV10's energies, in HSE06's gap of 1.4 eV, has (+2/+1) at 0.63 eV; (+1/0) at 0.99 eV. That puts (+2/+1) 0.80 eV and (+1/0) 0.43 eV below HSE06's conduction-band bottom.", "At a charge of +2, it has 6 S at 2.41 to 2.49 Å. At a charge of +1, with one unpaired electron and 46% of the atoms' spin on two Mo and one Zn, it has 6 S at 2.42 to 2.49 Å. At a charge of 0, it has 6 S at 2.42 to 2.47 Å.", "The defect's own relaxation in DD-RSH-CAM gained 0.01 eV at +2, 0.01 eV at +1 and 0.00 eV at 0. At a charge of +1 and 0 a carrier has a wide orbital, which in so small a cell gains up to 0.17 eV too much by exchange with itself, so it may be bound that much less.", "The following capture's numbers are only for information, and aren't settled, since a carrier has a wide orbital, which so small a cell confines. At a charge of +2 the defect can capture an electron from the conduction-band bottom, which frees 0.79 eV. The atoms then move, by 0.8 amu^½ Å in mass-weighted distance, and give 0.03 eV to phonons, so the emission peaks at 0.76 eV. They relax too little within the cell for the phonons' energy to be told from noise, but by a classical estimate the band is 0.09 eV wide at half its height at 300 K. As it came, that energy is 28 meV, for a Huang–Rhys factor of 1.0, which is only for information. The two states' parabolas cross 4.9 eV up, which is the classical barrier to capture without light. Any error in DD-RSH-CAM's gap passes into these energies."]}, "run_times": ["HSE06 single point, with a search for lower states, in our DFT code, 2 runs (48 to 49 atoms): 139 to 220 s each on 8 vCPUs (AMD EPYC, Intel Xeon).", "HSE06 relaxation, with a search for lower states, in our DFT code, 4 runs (48 to 49 atoms): 68 to 799 s each on 8 vCPUs (AMD EPYC, Intel Xeon).", "HSE06 band edges of the host in our DFT code (3 atoms): 7 s on 16 vCPUs (AMD EPYC).", "HSE06 relaxation of the host's own cell in our DFT code (3 atoms): 12 s on 8 vCPUs (AMD EPYC).", "HSE06 band edges of the host in our DFT code (3 atoms): 26 s on 8 vCPUs (Intel Xeon).", "DD-RSH-CAM single point, with a search for lower states, in our DFT code, 2 runs (48 to 49 atoms): 165 to 417 s each on 8 vCPUs (AMD EPYC, Intel Xeon).", "DD-RSH-CAM relaxation, with a search for lower states, in our DFT code, 4 runs (48 to 49 atoms): 103 to 691 s each on 8 vCPUs (AMD EPYC, Intel Xeon).", "DD-RSH-CAM band edges of the host in our DFT code (3 atoms): 7 s on 16 vCPUs (AMD EPYC).", "DD-RSH-CAM relaxation of the host's own cell in our DFT code (3 atoms): 15 s on 8 vCPUs (Intel Xeon).", "DD-RSH-CAM band edges of the host in our DFT code (3 atoms): 17 s on 8 vCPUs (Intel Xeon).", "HSE06 single point of a reference in our DFT code (2 atoms): 15 s on 8 vCPUs (AMD EPYC).", "r²SCAN+rVV10 single point, with a search for lower states, in our DFT code, 4 runs (48 to 49 atoms): 67 to 113 s each on 8 vCPUs (AMD EPYC, Intel Xeon).", "r²SCAN+rVV10 single point of a reference in our DFT code (2 atoms): 4 s on 8 vCPUs (AMD EPYC)."]}